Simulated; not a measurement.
{"formula": "BiOCl", "space_group": "P4/nmm", "property": "the phonon spectrum, its stability, and the vibrational entropy and zero-point energy", "method": {"name": "harmonic phonons, starting from the crystal as relaxed in r²SCAN+rVV10", "program": "dft", "settings": {"functional": "PBEsol"}, "run_in": "PBEsol", "as_run": ["The crystal was first relaxed again in that method, from 18.57 to 18.48 Å³ per atom. That method has no dispersion forces, so the low modes that move whole layers, chains or molecules are unsure.", "The LO–TO splitting is from Born charges and ε∞ found by perturbation theory with PBEsol."], "by_quantity": ["standard entropy: PBEsol, harmonic, at 298 K, on the crystal relaxed again in that", "heat capacity: PBEsol, harmonic, at constant volume, at 298 K, on the crystal relaxed again in that", "highest phonon at Γ without LO–TO splitting: PBEsol, harmonic, on the crystal relaxed again in that"], "in_general": "Force constants come from frozen waves, after relaxing the crystal again if the functional is another, and the LO–TO splitting from Born charges. Anharmonicity is left out, so a structure that heat keeps stable can have imaginary modes. Soft modes depend strongly on the cell, and therefore on the functional. Nine in ten simple crystals' entropies lie within 6% of measured ones (76 tests; CRC Handbook; Robie and Hemingway, 1995). The DFT code gives the forces and Born charges. Our own scripts find the force constants and frequencies at the calculated wavevectors. phonopy interpolates between them, and the scripts sum over its modes."}, "notes": ["Dispersion: every mode's frequency in cm⁻¹ along three lines from Γ, in the reciprocal axes of the conventional cell, up to the wave that doubles the primitive cell. A point with * is interpolated. At ζ = 0 the modes have the field of a long wave along that line."], "caution": "Some of these results are doubtful; see the notes after them.", "values": {"has_no_imaginary_phonon_by_PBEsol": true, "lowest_optical_phonon_at_Γ_(negative_if_imaginary)_by_PBEsol_in_cm⁻¹": 70, "highest_phonon_at_Γ_without_the_LO_shift_by_PBEsol_in_cm⁻¹": 471, "lowest_phonon_among_the_waves_that_double_the_cell_(negative_if_imaginary)_by_PBEsol_in_cm⁻¹": 23, "most_imaginary_phonon_(negative_or_0_if_there_is_none)_by_PBEsol_in_cm⁻¹": 0, "top_of_the_phonon_spectrum_by_PBEsol_in_cm⁻¹": 522, "mean_phonon_frequency_by_PBEsol_in_cm⁻¹": 209, "ratio_of_the_lowest_phonon_gap's_upper_edge_to_its_lower_(1_if_there_is_no_gap)_by_PBEsol": 1.37, "zero-point_energy_by_PBEsol_in_meV_per_atom": 38.9, "vibrational_entropy_at_298_K_by_PBEsol_in_J/(K·mol_of_atoms)": 32.0, "harmonic_heat_capacity_at_298_K_by_PBEsol_in_J/(K·mol_of_atoms)": 22.3}, "structure": {"origin_choice": 2, "cell": {"a": 3.887, "c": 7.377}, "sites": [["Bi", "2c", 0.25, 0.25, 0.17], ["O", "2a", 0.75, 0.25, 0], ["Cl", "2c", 0.25, 0.25, 0.6492]], "relaxed_in": "r²SCAN+rVV10", "starting_structure": "a measured one from the Crystallography Open Database"}, "notes_on_the_results": {"notes": ["Harmonic phonons with PBEsol, by frozen waves at 12 distinct wavevectors, interpolated by phonopy from a superlattice that is at least 14 Å across. The crystal was first relaxed again in that method, from 18.57 to 18.48 Å³ per atom. That method has no dispersion forces, so the low modes that move whole layers, chains or molecules are unsure. The LO–TO splitting is from Born charges and ε∞ found by perturbation theory with PBEsol.", "Structure in PBEsol: {\"group\": \"P4/nmm\", \"origin\": 2, \"cell\": {\"a\": 3.879, \"c\": 7.371}, \"sites\": [[\"Bi\", \"2c\", 0.25, 0.25, 0.1712], [\"O\", \"2a\", 0.75, 0.25, 0], [\"Cl\", \"2c\", 0.25, 0.25, 0.6497]]} Neighbours: Bi has 4 O at 2.31 Å and 5 Cl (4 at 3.04 and 1 at 3.53 Å) [1 more Cl at 3.84 Å]. O has 4 Bi at 2.31 Å. Cl has 5 Bi (4 at 3.04 and 1 at 3.53 Å). The shortest Bi–Bi distance is 3.73 Å.", "Stability: no mode is imaginary at the wavevectors that were calculated, and the interpolation finds none between them, though it can miss a weak instability to a uniform strain.", "At Γ the optical modes are at 70 (×2), 90 (×2), 129, 142, 142 (×2), 192, 292 (×2), 393, 443 (×2) and 471 cm⁻¹. That is without the field of a longitudinal wave, with which the highest is 522 cm⁻¹. No mode elsewhere is higher.", "On the zone's boundary, where a wave doubles the cell, the lowest mode at each point is 23 cm⁻¹ at Z, 63 cm⁻¹ at X, 63 cm⁻¹ at R, 74 cm⁻¹ at M and 75 cm⁻¹ at A. The softest has 92% of its kinetic energy on Bi, and moves the atoms mostly perpendicular to c. Bi moves furthest.", "Branches, with each element's share of their kinetic energy: 12 from 0 to 192 cm⁻¹ (49% Bi, 49% Cl); 6 from 263 to 522 cm⁻¹ (97% O). The gap between them is 71 cm⁻¹ wide, and the frequency of its upper edge is 1.37 times that of its lower edge.", "The mean frequency is 209 cm⁻¹. By element it is 98 for Bi, 384 for O and 145 for Cl. At 298 K the root-mean-square displacement along one axis, averaged over all directions, is 0.090 Å for Bi, 0.089 Å for O and 0.114 Å for Cl.", "The zero-point energy is 38.9 meV per atom, and the vibrational free energy, with it, is −13 meV per atom at 298 K, −141 at 600 K and −370 at 1000 K. At 298 K the entropy is 32.0 and the heat capacity at constant volume 22.3 J/(K·mol of atoms), which is 90% of 3R. These leave out anharmonicity and thermal expansion.", "Along (ζ, 0, 0), ζ = 0: 0 (×3), 70 (×2), 90, 129, 142, 142 (×2), 168, 192, 292, 393, 435, 443 (×2), 471; ζ = 1/8*: 20, 28, 44, 70, 85, 97, 131, 139, 141, 144, 166, 189, 303, 390, 434, 435, 440, 467; ζ = 1/4: 39, 47, 69, 78, 112, 114, 133, 136, 140, 147, 155, 183, 330, 384, 415, 429, 430, 459; ζ = 3/8*: 57, 57, 66, 88, 130, 132, 133, 135, 143, 148, 153, 176, 361, 380, 394, 414, 426, 446; ζ = 1/2: 63 (×2), 75 (×2), 127 (×2), 143 (×2), 146 (×2), 165 (×2), 382 (×2), 390 (×2), 432 (×2).", "Along (ζ, ζ, 0), ζ = 0: as above; ζ = 1/8*: 27, 29, 64, 81, 87, 95, 133, 137, 141, 144, 168, 188, 285, 386, 428, 430, 448, 469; ζ = 1/4: 52, 57, 91, 95, 99, 118, 132, 137, 142, 147, 154, 183, 268, 370, 384, 390, 467, 477; ζ = 3/8*: 71, 72, 88, 88, 114, 127, 140, 143, 153, 154, 154, 173, 264, 312, 343, 346, 487, 490; ζ = 1/2: 74 (×2), 89 (×2), 124 (×2), 154 (×2), 156 (×2), 158 (×2), 264 (×2), 324 (×2), 498 (×2).", "Along (0, 0, ζ), ζ = 0: 0 (×3), 70 (×2), 90 (×2), 142, 142 (×2), 180, 192, 292 (×2), 393, 443 (×2), 522; ζ = 1/8*: 10 (×2), 12, 70 (×2), 92 (×2), 140 (×2), 141, 181, 192, 292 (×2), 393, 443 (×2), 522; ζ = 1/4*: 17 (×2), 23, 71 (×2), 98 (×2), 136 (×2), 138, 183, 191, 292 (×2), 393, 443 (×2), 522; ζ = 3/8*: 22 (×2), 31, 71 (×2), 106 (×2), 129 (×2), 135, 185, 190, 292 (×2), 393, 443 (×2), 522; ζ = 1/2: 23 (×2), 34, 71 (×2), 111 (×2), 124 (×2), 133, 186, 190, 292 (×2), 393, 443 (×2), 522."], "on_the_method": {"caveats": ["Harmonic phonons with PBEsol, by frozen waves at 12 distinct wavevectors, interpolated by phonopy from a superlattice that is at least 14 Å across. The crystal was first relaxed again in that method, from 18.57 to 18.48 Å³ per atom. That method has no dispersion forces, so the low modes that move whole layers, chains or molecules are unsure."]}}, "run_times": {"this_calculation": ["PBEsol single point, 39 runs: from 1 s (6 atoms, 72 k-points) to 27 s (24 atoms, 32 k-points) on 4 vCPUs, summing to 6.8 min.", "PBEsol relaxation, 2 runs (6 atoms): 6 s (384 k-points, 3 steps) and 9 s (72 k-points, 6 steps) on 4 vCPUs.", "PBEsol single point with band energies, 3 runs (6 atoms, 72 k-points): from 1 s (bands at 10 k-points) to 3 s (bands at 80 k-points) on 4 vCPUs (AMD EPYC), summing to 6 s.", "PBEsol DFPT permittivity and Born charges with their ground state (6 atoms, 128 k-points, 128-point k-mesh for the field's response in a reduced basis): 47 s on 4 vCPUs (AMD EPYC).", "phonopy, phonon spectrum and thermal properties from given force constants (6 atoms): 2 s on 4 vCPUs (Intel Xeon).", "phonopy, phonon dispersion from given force constants (6 atoms): 2 s on 4 vCPUs (Intel Xeon).", "Together these used 32 vCPU-minutes."]}}